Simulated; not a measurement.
{"formula": "Hf3Ir2Si3", "space_group": "Cmcm", "property": "optical response and colour of a metal", "method": {"name": "r²SCAN", "program": "dft", "known_error": "In our tests on 21 metals, its reflectance near 633 nm missed the measured one by 4 percentage points in the median, but by 19 to 28 in copper, TiN and AuAl₂, and in an earlier test by 38 in VN."}, "notes": ["The spectrum is that of independent particles, without local fields or spin–orbit coupling. The free electrons' damping isn't calculated, but taken as 0.1 eV. The transitions between bands are smeared by 0.1 eV, and their lifetimes, which would smooth peaks and dips, are left out.", "A reflectance is a flat surface's at normal incidence, and the colour is that of its mirror reflection in daylight. They and ε are means over polarisations. The film is free-standing and has that mean ε, and the sunlight is AM1.5G. The sphere is far smaller than the wavelength, and a value for a range is a mean over photon energy.", "The lowest plasmon is taken as the first energy at which ε₁ rises through zero with an ε₂ under 2, or under 5 if that zero is sharp. The strongest peak of energy loss can lie far higher. Over 8 eV ε₁ often grazes zero, so the plasmon can be many eV wide, and another zero could have counted. Its energy hasn't been tested against measurement."], "structure": {"cell": {"a": 3.923, "b": 10.271, "c": 12.857}, "sites": [["Hf", "4c", 0, 0.1404, 0.25], ["Hf", "8f", 0, 0.4299, 0.119], ["Ir", "8f", 0, 0.2783, 0.5838], ["Si", "4c", 0, 0.844, 0.25], ["Si", "8f", 0, 0.1019, 0.0421]], "relaxed_in": "r²SCAN", "starting_structure": "a guess, made by putting other elements into another crystal's structure, and relaxing or resizing it with learned potentials"}, "values": {"unscreened_plasma_energy_of_free_electrons_eV": 3.38, "least_unscreened_plasma_energy_over_polarisations_eV": 3.3, "polarisation_of_plasmon_and_onset": "none, as they are those of the mean ε", "lowest_plasmon_eV": 20.74, "interband_onset_eV": null, "reflectance_percent": {"450 nm": 46, "550 nm": 45, "633 nm": 47, "650 nm": 47}, "permittivity_at_633_nm": {"ε1": 7.5, "ε2": 18}, "interband_ε2": {"0.5 eV": 40, "0.75 eV": 25, "1 eV": 16, "1.25 eV": 18, "1.5 eV": 16, "2 eV": 17, "3 eV": 16, "5 eV": 11}, "colour_CIELAB": {"L*": 73, "a*": 2, "b*": 0, "C*": 2}, "sunlight_absorbed_by_an_opaque_piece_percent": 51, "daylight_through_a_10_nm_film_percent": 27, "width_of_hyperbolic_range_eV": 0.0, "absorption_of_a_small_sphere_in_water_um2_per_um3": {"400 to 700 nm": 11, "700 to 1350 nm": 5.8}, "mean_interband_ε2_from_800_to_2500_nm": 21}, "ground_state": {"method": "r²SCAN", "program": "dft", "energy_above_hull_meV_per_atom": 46, "magnetic_order": "none"}, "notes_on_the_results": {"notes": ["The free electrons' plasma energy is 3.38 eV (3.4 along a, 3.4 along b and 3.3 along c). The mean ε₁ first rises through zero at 0.97 eV, but with an ε₂ of 17 that is too damped to count as a plasmon. The lowest zero that is sharp, or has little loss, is the plasmon at 20.74 eV.", "The mean ε₂ of the transitions between bands is already over 1 at 0.3 eV, the lowest energy that is looked at, so no onset is given. A clear window, in which it stays under 1 just above the plasmon, is looked for only where the plasmon lies under 5 eV.", "At 633 nm, depending on the polarisation, it reflects 49% along a, 45% along b and 47% along c, a contrast of 3 points by the unrounded values.", "Between 0.5 and 5 eV, a small sphere of it in water absorbs with its most prominent peak at 0.99 eV, where its cross-section for each volume is 6.0 μm² per μm³ and ε is −0.09 + 13i for the polarisation that absorbs most. By 5 eV that cross-section has risen further, to 39. The sphere's plasmon needs ε₁ near −3.5 and a small ε₂.", "From 6.68 eV to 7.23 eV, ε₁ is negative for one polarisation and positive for another, and that is the widest of several such stretches. But to count as hyperbolic it has to be larger in size than ε₂ in both, and no such range is 0.05 eV wide. Within that stretch it comes nearest at 7.04 eV, where ε is 0.27 + 10i along a, −0.41 + 9.1i along b and 0.38 + 8.2i along c."]}, "run_times": {"this_property": ["r²SCAN single point with independent-particle optics (16 atoms, 288 k-points, 144-point k-mesh for the optics, 254 bands, k·p interpolation between the k-points): 34 s on 16 vCPUs (AMD EPYC)."]}}